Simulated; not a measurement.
{"formula": "NiSbSe", "space_group": "P2_13", "property": "relaxed structure and formation energy", "method": {"name": "r²SCAN", "program": "dft", "known_error": "On compounds other than oxides and halides in our tests, it missed measured formation enthalpies by 0.06 eV per atom and volumes by 1.6% on average. Its competing phases and elements may have used any of our builds. Put on one zero, their energies agreed within 0.13 meV per atom in nine of ten, but about one magnetic run in fifty ended in another state."}, "notes": ["A learned potential took the relaxation's first steps, and DFT finished it. No distortion of lower symmetry was looked for, except any that an order of spins or orbitals brings, so the crystal may be unstable against one.", "The values with spin–orbit coupling rest on a further run, with no atom moved. All the others leave it out.", "The hull is built from a list of measured and predicted phases of these elements, in the same method. Most of those were relaxed by a learned potential and then loosely by DFT, which in a few left the potential's cell as it was.", "In our tests the cohesive energies of 22 transition metals missed by 0.4 eV per atom on average, and a compound carries its elements' errors in proportion.", "The states at the Fermi level are averaged over about 0.1 eV.", "The formation energy is relative to ferromagnetic fcc Ni, rhombohedral Sb and trigonal Se."], "structure": {"cell": {"a": 6.101}, "sites": [["Ni", "4a", 0.2578, 0.2578, 0.2578], ["Sb", "4a", 0.6209, 0.6209, 0.6209], ["Se", "4a", 0.8737, 0.8737, 0.8737]], "relaxed_in": "r²SCAN", "before_relaxation": {"source": "a measured one from the Crystallography Open Database", "space_group": "P2_13", "cell": {"a": 6.087}, "sites": [["Ni", "4a", 0.2629, 0.2629, 0.2629], ["Sb", "4a", 0.6222, 0.6222, 0.6222], ["Se", "4a", 0.8716, 0.8716, 0.8716]]}}, "values": {"formation_energy_eV_per_atom": -0.31, "energy_above_hull_meV_per_atom": 0, "cohesive_energy_eV_per_atom": 3.55, "band_gap_eV": 0.0, "states_at_fermi_level_per_eV_per_atom": 0.46, "unenhanced_sommerfeld_coefficient_mJ_per_K2_per_mol_of_atoms": 1.08, "density_g_per_cm3": 7.59, "volume_Å3_per_atom": 18.93, "magnetic_order": "none", "formation_energy_with_spin_orbit_eV_per_atom": -0.307, "band_gap_with_spin_orbit_eV": 0.0, "states_at_fermi_level_with_spin_orbit_per_eV_per_atom": 0.46, "dimensions_of_bonding": 3, "is_polar": false, "nearest_neighbours_Å": {"Ni–Se": 2.49, "Ni–Sb": 2.57}, "neighbours": {"Ni": "3 Se at 2.49 Å and 3 Sb at 2.57 Å", "Sb": "3 Ni at 2.57 Å and 1 Se at 2.67 Å [6 more Se at 3.37 to 3.43 Å]", "Se": "3 Ni at 2.49 Å and 1 Sb at 2.67 Å"}, "shortest_distances_of_other_pairs_Å": {"Sb–Sb": 3.74}, "lowest_mixture_of_other_formulas": [{"formula": "NiSb", "space_group": "P6_3/mmc", "share_of_atoms": 0.431, "formation_energy_eV_per_atom": -0.255, "structure_is_from": "the Materials Project"}, {"formula": "Sb2Se3", "space_group": "Pnma", "share_of_atoms": 0.294, "formation_energy_eV_per_atom": -0.287, "structure_is_from": "the Materials Project"}, {"formula": "Ni3Se4", "space_group": "Fd-3m", "share_of_atoms": 0.275, "formation_energy_eV_per_atom": -0.368, "structure_is_from": "the Materials Project"}], "energy_above_that_mixture_meV_per_atom": -15}, "measured": ["Measured at an unlisted temperature: a = 6.087 Å (Foecker and Jeitschko, Journal of Solid State Chemistry, 2001; COD 9012261). The relaxed volume is 0.7% larger. In the measured cell, the relaxed fractional coordinates put every atom within 0.06 Å of its measured place.", "Measured: volume 18.79 Å³/atom (diffraction)."], "notes_on_the_results": {"notes": ["Through its 3 Se, Ni shares corners with 6 Ni (Ni–Se–Ni 117°). That count leaves out Sb.", "Another structure of this formula, one built by analogy with a form of FeSbSe, in space group P2_1/c, lies 7 meV per atom above the crystal.", "The relaxed crystal is itself among the listed phases, one from the Materials Project, and the Materials Project or the COD lists a sample in its space group.", "No lower state came from starting with parallel or opposed spins. The first, coarse run had moments, which died in the relaxation."]}, "run_times": {"relaxation_and_ground_state": ["r²SCAN single point, 6 runs (12 atoms): from 12 s (128 k-points, light settings) to 27 s (432 k-points) on 4 vCPUs (AMD EPYC), summing to 1.9 min.", "r²SCAN single point, 5 runs (spin-polarised, light settings): from 15 s (12 atoms, 128 k-points) to 27 s (24 atoms, 64 k-points) on 16 vCPUs (AMD EPYC), summing to 1.8 min.", "r²SCAN relaxation, 2 runs (12 atoms, 250 k-points, spin-polarised): 22 s (4 steps) and 25 s (5 steps) on 16 vCPUs (AMD EPYC).", "r²SCAN single point with band energies (12 atoms, 250 k-points, bands at 69 k-points): 12 s on 16 vCPUs (AMD EPYC).", "r²SCAN single point with density of states (12 atoms, 5×5×5 k-mesh, 10×10×10 k-mesh for the density of states): 28 s on 4 vCPUs (AMD EPYC).", "r²SCAN+SOC single point with density of states (12 atoms, 5×5×5 k-mesh, 10×10×10 k-mesh for the density of states): 37 s on 16 vCPUs (AMD EPYC).", "Together these used 64 vCPU-minutes."]}}